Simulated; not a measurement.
{"formula": "LiNH2", "space_group": "I-4", "property": "dielectric response", "method": {"name": "r²SCAN perturbation theory, at 0 K", "program": "dft"}, "notes": ["Harmonic stretches of bonds to H lie several per cent above the real ones.", "Any group that turns in the real crystal, and would add to the static permittivity, is held here in one orientation.", "The indices and the reflectance, at normal incidence, hold well below the gap and above the vibrations, and the polarisability is by Clausius and Mossotti's relation. A single permittivity is a mean over directions, and the single index and the reflectance follow from the mean electronic permittivity. The principal indices are listed lowest first, and the birefringence is their spread.", "Tensors have x along a and y in the plane of a and b, and a Born tensor is that of the atom at its site's listed position, with a row for each direction of the field. An element's sites are numbered in the structure's order.", "The listed frequencies are harmonic, at Γ and transverse, with each degenerate set given once. Stability away from Γ wasn't calculated.", "The static permittivity is for a cell that keeps its shape, so it leaves out any part from a piezoelectric strain.", "The remaining notes are on the crystal's structure and ground state.", "The gap in r²SCAN is typically 20 to 30% too narrow, by our tests."], "caution": "The crystal's structure or ground state is in some doubt; see the notes after the results.", "structure": {"cell": {"a": 4.942, "c": 10.257}, "sites": [["Li", "2a", 0, 0, 0], ["Li", "2c", 0, 0.5, 0.25], ["Li", "4e", 0, 0, 0.2435], ["N", "8g", 0.2309, 0.255, 0.1341], ["H", "8g", 0.0836, 0.3325, 0.6248], ["H", "8g", 0.1099, 0.7292, 0.4412]], "relaxed_in": "r²SCAN", "starting_structure": "a measured one, of the deuterated compound, from the Crystallography Open Database"}, "values": {"static_permittivity": 6.24, "electronic_permittivity": 2.6, "ionic_permittivity": 3.65, "refractive_index": 1.61, "principal_refractive_indices": [1.608, 1.608, 1.62], "birefringence": 0.012, "reflectance_below_the_gap": 0.055, "electronic_polarisability_Å3_per_formula_unit": 2.6, "static_permittivity_tensor": [[6.36, 0, 0], [0, 6.36, 0], [0, 0, 6.01]], "electronic_permittivity_tensor": [[2.58, 0, 0], [0, 2.58, 0], [0, 0, 2.62]], "born_charges_e": [{"site": "Li1", "mean": 0.9, "tensor": [[0.9, 0.01, 0], [-0.01, 0.9, 0], [0, 0, 0.92]]}, {"site": "Li2", "mean": 0.93, "tensor": [[0.93, -0.01, 0], [0.01, 0.93, 0], [0, 0, 0.92]]}, {"site": "Li3", "mean": 0.91, "tensor": [[0.89, 0.04, 0], [0.04, 0.93, 0], [0, 0, 0.91]]}, {"site": "N", "mean": -1.2, "tensor": [[-1.07, -0.14, -0.06], [-0.18, -1.31, -0.23], [-0.08, -0.21, -1.21]]}, {"site": "H1", "mean": 0.14, "tensor": [[-0.09, 0.08, -0.07], [0.12, 0.27, -0.03], [-0.1, -0.02, 0.23]]}, {"site": "H2", "mean": 0.15, "tensor": [[0.16, 0, 0.15], [-0.01, 0.23, -0.06], [0.14, -0.06, 0.06]]}], "infrared_active_frequencies_cm-1": [118, 214, 251, 271, 304, 307, 336, 348, 357, 402, 441, 475, 535, 582, 636, 695, 741, 1518, 1572, 3426, 3430, 3498, 3508], "permittivity_that_each_adds": [0.04, 0.07, 0.22, 0.29, 0.39, 0.51, 0.16, 0.03, 0.11, 1.36, 0.3, 0.08, 0.03, 0.03, 0.02, 0.0, 0.0, 0.01, 0.01, 0.0, 0.0, 0.0, 0.0], "other_optical_frequencies_cm-1": [245, 293, 344, 383, 434, 532, 691, 1591, 3429, 3506], "highest_polar_longitudinal_frequency_cm-1": 3508}, "measured": ["The measured highest Raman-active phonon that isn't an LO mode is 3324 cm⁻¹, by Raman spectroscopy, on a powder (Makepeace et al., Physical Chemistry Chemical Physics, 2021).", "A measured frequency includes anharmonicity, which a harmonic one leaves out, and a mode that the measurement doesn't see can lie higher.", "Measured: highest zone-centre phonon 3324 cm⁻¹ (tetragonal lithium amide, powder, Raman microscopy).", "Measured: highest zone-centre phonon 3310 cm⁻¹ (powder, FT-IR transmission)."], "ground_state": {"method": "r²SCAN", "program": "dft", "energy_above_hull_meV_per_atom": 0, "magnetic_order": "none"}, "notes_on_the_results": {"notes": ["Of the 3.65 that the ions add to the mean permittivity, 1.36 comes from the vibration at 402 cm⁻¹ (kinetic energy 55% Li, 25% N and 20% H), 0.51 from that at 307 cm⁻¹ (51% N and 43% Li) and 0.39 from that at 304 cm⁻¹ (40% Li, 33% N and 27% H). The lowest vibration that adds 0.1 or more is at 251 cm⁻¹ (47% Li, 38% N and 15% H), and adds 0.22. The polar vibrations' mean frequency, weighted by what each adds and taken over inverse squares, is 337 cm⁻¹. That leaves out those under 214 cm⁻¹, which together add only 0.04.", "The lowest optical vibration's kinetic energy is 49% H, 32% N and 18% Li, and the highest one's 92% H.", "The remaining notes are on the crystal's structure and ground state.", "Only estimates put some other structures of this formula higher, so one may still be lower. They rest partly on a stored DFT result in the DFT code's r²SCAN+rVV10, shifted by a fit to the scale of the DFT code's r²SCAN, and partly on structures that a learned potential relaxed, and DFT didn't."], "on_the_method": {"known_error": "In our tests against measurements, in r²SCAN, electronic permittivities of main-group and closed-shell compounds were typically 4% too high (65 crystals), and static ones under 20 were 4% off (85, mostly measured at room temperature), but no tested crystal was molecular or hydrogen-bonded."}}, "run_times": {"this_property": ["r²SCAN DFPT Γ-point phonons, permittivity and Born charges with their ground state (16 atoms, 75 k-points, further k-points of its own for the field's response): 13 s on 16 vCPUs (AMD EPYC)."]}}